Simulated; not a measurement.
{"formula": "CaCu2S2", "space_group": "P-3m1", "property": "point defect", "of": {"defect": "N on S's site"}, "method": {"name": "r²SCAN supercell at one k-point, searched from several starting structures in PBEsol, corrected for its size, and set against HSE06's band edges", "program": "VASP 6.6.1, with our DFT code for the band edges and the permittivity, and pydefect 0.10.1 for the correction", "known_error": "Twenty-four acceptors' levels were 0.26 eV from measured ones on average, and mostly too deep; formation energies were 0.5 eV off for Schottky and Frenkel pairs, nearly all in halides, and a like calculation of neutral oxygen vacancies was 0.8 eV off."}, "notes": ["Charges from +1 to −1 were calculated, in a supercell of 60 atoms whose images lie 10.1 Å apart. There, at one mean-value k-point, away from Γ, VASP relaxed eight defect structures with PBEsol, and then, with r²SCAN, the best at each charge that the defect held. A relaxation stops, often at its first step in the second functional, once it is predicted to gain under 4 meV more in the first or 8 meV in the second, and that gain is counted. One that runs out of steps may have up to 50 meV left. The size correction (after Kumagai and Oba) uses a static permittivity of 12.3 to 13.0 by axis.", "N₂ is taken as no richer than at 1000 K and 1 bar, and all else is at 0 K.", "The remaining notes are on the crystal's structure and ground state.", "r²SCAN puts Cu's and Ag's filled d levels too high, so such a compound's gap is typically 0.6 to 1.1 eV too narrow, and can close."], "caution": "Some of these results are doubtful; see the notes after them.", "structure": {"cell": {"a": 3.894, "c": 6.506}, "sites": [["Ca", "1a", 0, 0, 0], ["Cu", "2d", "1/3", "2/3", 0.3744], ["S", "2d", "1/3", "2/3", 0.7412]], "relaxed_in": "r²SCAN", "starting_structure": "a measured one from the Crystallography Open Database"}, "values": {"host_band_gap_eV": 2.42, "stable_charges": [0, -1], "transition_levels": [{"charges": "0/-1", "above_valence_band_eV": 0.07, "below_conduction_band_eV": 2.35, "kind": "shallow acceptor"}], "formation_energy_with_fermi_level_at_valence_band_top_eV": {"0": 3.77, "-1": 3.83}, "formation_energy_with_fermi_level_in_mid_gap_eV": 2.62, "growth_for_these_energies": {"favours_the_defect": "most", "chemical_potentials_from_elements_at_0_K_eV": {"N": -1.03, "S": -0.67}, "in_equilibrium_with": ["the phases into which the crystal would decompose, in its place", "elemental Cu", "N₂ gas at 1000 K and 1 bar", "solid Cu₃S₂ (structure by analogy)"]}}, "ground_state": {"method": "r²SCAN", "program": "our DFT code", "energy_above_hull_meV_per_atom": 17, "magnetic_order": "none"}, "notes_on_the_results": {"notes": ["Aligned by the mean electrostatic potential, HSE06's valence-band top lies 0.69 eV below r²SCAN's, and its conduction-band bottom 0.10 eV above r²SCAN's, whose gap is 1.63 eV with the supercell's settings. Unless it is said below, a deep level stays put while those edges move, so its depth changes by that edge's shift.", "The level (0/−1) is shallow: no deeper state of its hole was found by a search that began in PBEsol, and a hydrogen-like model with a calculated band mass of 0.75 free-electron masses binds it by roughly 0.065 eV.", "At a charge of −1, it has 3 Cu at 1.98 Å and 3 Ca at 2.43 Å, where S had 4 Cu at 2.37 Å and 3 Ca at 2.81 Å (of which 1 Cu is now 3.15 Å away), and lies 0.4 Å off the site, and 3 Cu atoms have moved 0.7 Å towards the defect's site.", "These energies put the crystal 17 meV per atom above its competing phases of other formulas, which is within the functional's error, so it is taken as level with them, which narrows the chemical potentials' range or fixes them.", "Only the nearest neighbours are listed, so longer bonds may be left out. HSE06 often makes so wide a gap too narrow, by a few tenths of an eV or, in the widest, by over 2 eV, so levels may lie further from one edge or both than is given, and one just inside the true gap may be missed. The edges' error also passes into the formation energies of charged states, and of those with a shallow or localised carrier.", "The remaining notes are on the crystal's structure and ground state.", "Only estimates put some other structures of this formula higher, so one may still be lower. They rest partly on a stored DFT result in our DFT code's r²SCAN+rVV10, shifted by a fit to the scale of our DFT code's r²SCAN, and partly on a structure that a learned potential relaxed, and DFT didn't."]}, "run_times": {"this_property": ["Our DFT code, r²SCAN single point (5 atoms, 144 k-points): 5 s on 4 vCPUs (AMD EPYC).", "Our DFT code, HSE06 single point with band energies (5 atoms, 144 k-points, bands at 2 k-points): 21 s on 16 vCPUs (AMD EPYC).", "Our DFT code, r²SCAN single point with band energies (5 atoms, 243 k-points, bands at 4 k-points): 5 s on 4 vCPUs (AMD EPYC).", "Our DFT code, r²SCAN DFPT Γ-point phonons, permittivity and Born charges with their ground state (5 atoms, 196 k-points, further k-points of its own for the field's response): 46 s on 4 vCPUs (AMD EPYC).", "pydefect, finite-size charge corrections, 7 runs: 2 to 3 s each on 4 vCPUs (AMD EPYC), summing to 19 s.", "Its runs, timed or not, include those on the perfect crystal, and any on an element, but not those behind its hull of competing phases."]}}